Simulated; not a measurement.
{"subject": "Segregation of Cu to the coincidence interface of W(001) with TiN(001)", "series": ["Guests at the coincidence interface of W(001) with TiN(001), in which the guest changes", "Cu at the interfaces of W (bcc), in which the other material or the faces that meet changes"], "method": "Plane-wave PAW r²SCAN, at a cutoff of 510 eV, with no spin–orbit coupling, zero-point energy or entropy. The periodic cell has 143 sites and one guest for every 0.80 nm² of the interface, 9.0 Å from its images. Its size is fixed, and its second interface, whose atoms are held, is 14.6 Å away across the W. The learned potential PET-MAD proposed forms at the interface from 30 starts. r²SCAN relaxed 7 of those forms, mostly the likeliest to be lowest. The perfect crystal, in a cell of 128 sites, was searched likewise. The starts had the guest both on sites and in holes, and an atom that it replaces goes to the perfect crystal. The interface has more symmetry than the whole cell, so some of the forms that were relaxed may be near copies. Only the lowest of any that match is listed. A guest beside a vacancy wasn't tried, and a large one may lie lower there. Nor was it tried on the sites of the TiN or inside that, where it may lie lower. Relaxations ran to 0.015 eV/Å, looser than the program's default, on 5 k-points with a Gaussian smearing of 0.25 eV. Each energy is a single point on 30 k-points, at a smearing of 0.15 eV, with a search for lower electronic states, extrapolated to no smearing. In those the program solves a few k-points and interpolates to the rest, which isn't its default, and the search's trials take a coarser mesh. The other cells' meshes are about as dense. The other methods are such single points on r²SCAN's lowest structures, scaled to their own volume of W: PBEsol (480 eV, lengths × 0.9952) and RPBE (480 eV, lengths × 1.0091). Neighbours are an element's atoms up to 1.25 times as far as its nearest. A segregation energy is a form's energy less that of the guest's lowest form in the perfect crystal, so a negative one means that the interface binds it. Whether the guest would dissolve or precipitate isn't tested.", "known_errors": "In our tests on 6 cases at interfaces, twice the area moved the lowest segregation energy by 0.04 eV on average (8% of the mean size, and at most 0.11 eV), and the change in the work of separation by 0.07 eV on average (8% of the mean size, and at most 0.18 eV). Harder searches on other potentials found a form over 0.05 eV lower, in the bulk or at the interface, in none of 20 random cases, and on the faces in 4 of 20. None of those tests had a compound wire or SiO2. ", "lab_check": "Too few measurements could be compared to pass or fail our segregation energies at interfaces. Against the only one, a loosely measured enthalpy at Al's interface with Al₂O₃, r²SCAN bound the guest too weakly, by 57% of the measured size.", "clean_interface": {"method": "r²SCAN", "surface_cells_of_wire_and_partner": [8, 9], "angle_between_their_shortest_lattice_vectors_deg": 45.0, "wire_strain_percent": 0, "partner_principal_strains_percent": [-0.2, -0.2], "wire_thickness_A": 14.6, "partner_thickness_A": 8.7, "wire_atoms_in_a_full_layer": 8, "wire_atoms_added_at_the_interface": -1, "wires_outer_layers": [{"atoms": 7, "spacing_from_the_partners_first_layer_A": 2.14}], "pairs_across_the_interface": {"W-N": {"shortest_A": 2.17, "within_2.8_A": {"pairs_per_nm2": 8.7, "mean_A": 2.23}}, "W-Ti": {"shortest_A": 2.57, "within_3.86_A": {"pairs_per_nm2": 39.8, "mean_A": 3.21}}}, "work_of_separation_J_m2": 2.54, "parted_face": "The faces keep the interface's own arrangement or number of atoms, so they aren't both perfect.", "work_of_adhesion_against_a_perfect_face_J_m2": 2.47, "work_of_parting_one_layer_within_the_wire_J_m2": 5.62, "found_by": "learned potentials' searches over translations and the number of the wire's atoms, with the lowest forms relaxed in r²SCAN. The orientation and termination were chosen, and the interface was kept sharp."}, "in_the_perfect_crystal": [{"form": "in place of W", "r²SCAN": {"site_without_the_guest": {"neighbours": "14 W at a mean 2.92 Å", "Voronoi_volume_A3": 15.9}, "guest_to_neighbours_A": {"W": [2.75, 2.75, 2.75, 2.75, 2.75, 2.75, 2.75, 2.75, 3.13, 3.13, 3.13, 3.13, 3.13, 3.13]}, "guest_Voronoi_volume_A3": 15.8, "largest_move_of_the_host_A": 0.04, "guest_Bader_charge_e": -0.22}}], "at_the_interface": [{"form": "interstitial, 1.5 Å from the plane", "r²SCAN": {"nearest_site_of_the_clean_cell_A": 2.42, "guest_to_neighbours_A": {"Ti": [2.46], "W": [2.54, 2.54, 2.57, 2.57, 2.76, 2.85, 2.94, 2.94, 3.01], "N": [3.15, 3.26, 3.27, 3.39]}, "guest_Voronoi_volume_A3": 15.2, "largest_move_of_the_host_A": 0.1, "guest_Bader_charge_e": -0.6, "segregation_energy_eV": -2.46}}, {"form": "in place of W, 1.1 Å from the plane", "r²SCAN": {"site_without_the_guest": {"neighbours": "1 N at a mean 2.17 Å, 7 W at a mean 2.87 Å and 3 Ti at a mean 2.94 Å", "Voronoi_volume_A3": 16.2}, "guest_off_that_site_A": 0.58, "guest_to_neighbours_A": {"Ti": [2.52], "W": [2.56, 2.56, 2.58, 2.58, 2.79, 2.94, 2.94, 3.12], "N": [2.92, 3.28, 3.28]}, "guest_Voronoi_volume_A3": 15.9, "largest_move_of_the_host_A": 0.24, "guest_Bader_charge_e": -0.53, "segregation_energy_eV": -1.91}}, {"form": "in place of W, 1.1 Å from the plane (the tightest site)", "r²SCAN": {"site_without_the_guest": {"neighbours": "2 N at a mean 2.64 Å, 8 W at a mean 2.93 Å and 2 Ti at a mean 2.65 Å", "Voronoi_volume_A3": 15.7}, "guest_to_neighbours_A": {"W": [2.59, 2.61, 2.61, 2.63, 2.88, 3.14, 3.16, 3.21, 3.22], "Ti": [2.68, 2.77], "N": [2.88, 2.94]}, "guest_Voronoi_volume_A3": 15.9, "largest_move_of_the_host_A": 0.2, "guest_Bader_charge_e": -0.44, "segregation_energy_eV": -1.74}}, {"form": "in place of W, 1.1 Å from the plane", "r²SCAN": {"site_without_the_guest": {"neighbours": "1 N at a mean 2.18 Å, 7 W at a mean 2.90 Å and 2 Ti at a mean 2.78 Å", "Voronoi_volume_A3": 16.4}, "guest_off_that_site_A": 0.54, "guest_to_neighbours_A": {"Ti": [2.54], "W": [2.57, 2.57, 2.59, 2.59, 2.81, 2.95, 2.98, 3.16], "N": [2.84, 3.22, 3.35]}, "guest_Voronoi_volume_A3": 16.0, "largest_move_of_the_host_A": 0.5, "guest_Bader_charge_e": -0.49, "segregation_energy_eV": -1.58}}, {"form": "in place of W, 2.6 Å from the plane (the roomiest site)", "r²SCAN": {"site_without_the_guest": {"neighbours": "12 W at a mean 2.91 Å", "Voronoi_volume_A3": 17.5}, "guest_to_neighbours_A": {"W": [2.65, 2.66, 2.69, 2.7, 2.7, 2.71, 2.82, 3.04, 3.11, 3.14, 3.14, 3.15]}, "guest_Voronoi_volume_A3": 17.1, "largest_move_of_the_host_A": 0.07, "guest_Bader_charge_e": -0.3, "segregation_energy_eV": -0.23}}], "lowest_form": {"segregation_energy_eV": {"r²SCAN": -2.46, "PBEsol": -2.36, "RPBE": -2.13}, "agreement": "The methods agree on the sign. In r²SCAN, PBEsol and RPBE the interface binds the guest. They span 0.33 eV, or 13% of the largest."}, "cohesion": {"method": "The cell is parted between its two materials by 13 Å of vacuum, with a dipole correction, and relaxed. The change in the work of separation is the guest's energy on the faces less that in its lowest form at the interface (Rice and Wang's measure), so a positive one strengthens it and a negative one embrittles it. This is ideal brittle parting, with no plasticity, and it matters only as far as the guest gathers there. r²SCAN relaxed 8 of the potential's forms on the faces. Places that would also send a loosely bound W atom of the face to the perfect crystal aren't counted. The two materials stay joined at the cell's second interface.", "lab_check": "This sort missed its lab check, of the sign of a guest's effect on adhesion. With the guest in the lowest form that counted on either face, r²SCAN (in some cases r²SCAN+rVV10) had the right sign in 12 of 13 cases where it lowers a measured adhesion, and in 6 of 11 where it raises one (3 of 11 before we found values on oxides' faces unsound, and stopped counting them). With the guest kept on the wire's face those were 9 of 13 and 9 of 11. Most of the measurements are loose, and a bare face can be far more reactive than a real one.", "with_the_guest_on_the_face_of_the_wire": {"form": "in place of W, in the outermost plane of the face of W", "r²SCAN": {"site_without_the_guest": {"neighbours": "7 W at a mean 2.79 Å"}, "guest_to_neighbours_A": {"W": [2.61, 2.64, 2.64, 2.64, 2.92, 3.11, 3.11]}, "largest_move_of_the_host_A": 0.42, "guest_Bader_charge_e": -0.29, "change_in_work_function_eV": -0.05, "segregation_energy_eV": -2.61}, "change_in_work_of_separation_eV_per_guest": {"r²SCAN": -0.15, "PBEsol": -0.09, "RPBE": -0.31}, "at_this_coverage": {"r²SCAN": {"J_m2": -0.03, "percent_of_the_clean_work": -1.2}}, "agreement": "The methods agree on the sign. In r²SCAN, PBEsol and RPBE it lowers the work of separation of the interface. They span 0.22 eV, or 71% of the largest."}, "with_the_guest_on_the_face_of_the_other_material": {"form": "added, 1.9 Å beyond the outermost plane of the face of TiN", "r²SCAN": {"guest_to_neighbours_A": {"N": [2.04], "Ti": [2.65, 2.67, 3.27, 3.27]}, "largest_move_of_the_host_A": 0.09, "guest_Bader_charge_e": -0.26, "change_in_work_function_eV": 0.95, "segregation_energy_eV": 0.69}, "change_in_work_of_separation_eV_per_guest": {"r²SCAN": 3.15, "PBEsol": 3.2, "RPBE": 2.67}, "at_this_coverage": {"r²SCAN": {"J_m2": 0.63, "percent_of_the_clean_work": 24.7}}, "agreement": "The methods agree on the sign. In r²SCAN, PBEsol and RPBE it raises the work of this parting, which isn't the easiest. They span 0.53 eV, or 17% of the largest."}}, "structure": {"about": "The lowest form at the interface, relaxed in r²SCAN, in Å, from the guest outwards. The interface is normal to z.", "cell": [[6.338, 6.338, 0.0], [-6.338, 6.338, 0.0], [-0.325, -0.159, 23.253]], "atoms": "Cu 0.00 0.00 0.00; Ti 0.15 0.00 2.46; W 1.59 -1.61 -1.15; W 1.59 1.62 -1.15; W -1.61 -1.59 -1.21; W -1.61 1.59 -1.21; W -0.01 0.00 -2.76; W -2.82 0.00 0.39; W -0.07 2.91 0.39; W -0.07 -2.91 0.39; W 2.98 0.00 0.38; N -2.01 0.00 2.42; N 0.14 -2.16 2.44; N 0.14 2.16 2.44; N 2.32 0.00 2.47; Ti -1.92 -2.09 2.55; Ti -1.92 2.09 2.55; Ti 2.23 -2.06 2.56; Ti 2.23 2.06 2.56; W 3.16 0.00 -2.73; W -0.02 3.18 -2.73; W -0.02 -3.18 -2.73; W -3.20 0.00 -2.74; W -3.25 -3.02 0.40; W -3.25 3.02 0.40; N 0.17 0.00 4.58; W 1.57 -1.59 -4.31; W 1.57 1.59 -4.31; W -1.61 -1.59 -4.33; W -1.61 1.59 -4.33; Ti -4.12 0.00 2.63; Ti -1.95 0.00 4.58; Ti 0.21 4.28 2.63; Ti 0.20 -4.28 2.63; Ti 0.17 -2.12 4.60; Ti 0.17 2.12 4.61; W 4.72 -1.60 -1.06; W 4.72 1.60 -1.06; W 1.55 -4.78 -1.09; W 1.55 4.78 -1.08; Ti 4.44 0.00 2.65; Ti 2.29 0.00 4.67; N -4.01 -2.18 2.53; N -4.01 2.18 2.53; W 3.14 -3.17 -2.73; W 3.14 3.17 -2.73; N -1.92 -4.26 2.69; N -1.92 4.26 2.70; N -1.94 -2.10 4.64; N -1.94 2.10 4.64; N 2.28 2.11 4.67; N 2.28 -2.11 4.68; W -0.02 0.00 -5.89; N -4.05 0.00 4.67; N 0.17 -4.22 4.69; W 6.31 0.00 0.38; N 0.17 4.22 4.70; N 4.40 0.00 4.73; Ti -4.02 -2.14 4.64; Ti -4.02 2.14 4.65; Ti -1.97 -4.19 4.65; W 4.73 -1.58 -4.27; Ti -1.97 4.20 4.66; W 4.73 1.58 -4.28; W 1.55 -4.76 -4.29; W 1.55 4.76 -4.29; W 3.15 0.00 -5.88; N -6.18 0.00 2.53; W -0.03 3.17 -5.88; W -0.03 -3.17 -5.89; W -3.20 0.00 -5.89; Ti 0.16 -0.01 6.73; W 6.30 0.00 -2.72; N -1.93 0.00 6.73; N 0.18 2.11 6.75; N 0.19 -2.11 6.76; N 2.29 0.00 6.77; W 3.14 -3.17 -5.88; W 3.14 3.17 -5.88; Ti -1.93 2.16 6.80; Ti -1.93 -2.14 6.81; Ti 2.31 2.14 6.81; Ti 2.31 -2.11 6.83; Ti -6.17 0.00 4.70; W 1.55 -1.59 -7.47; W 1.55 1.59 -7.47; W -1.62 1.58 -7.49; W -1.61 -1.58 -7.49; Ti -4.04 -0.01 6.75; Ti 0.15 -4.19 6.81; Ti 0.14 4.22 6.83; Ti 4.40 -0.01 6.87; N -4.05 2.12 6.76; N -4.06 -2.11 6.77; N -1.93 -4.24 6.82; N -1.94 4.24 6.83; W 6.31 0.00 -5.88; N 0.15 0.00 8.92; W 4.72 -1.59 -7.43; W 4.72 1.59 -7.45; W 1.56 -4.75 -7.46; W 1.56 4.75 -7.46; Ti -1.93 0.01 8.81; W -0.04 0.00 -9.05; Ti 0.22 2.06 8.85; Ti 2.21 0.07 8.81; Ti 0.25 -2.07 8.89; N -1.94 -2.07 8.71; N -6.17 0.00 6.80; N -1.94 2.07 8.75; N 2.32 2.18 8.95; N 2.33 -2.17 8.98; W 3.12 0.01 -9.01; W -0.02 3.15 -9.03; W -0.03 -3.16 -9.04; W -3.19 0.00 -9.05; N -4.02 0.00 8.94; N 0.15 -4.15 8.94; N 0.14 4.15 8.96; Ti -4.09 2.06 8.85; Ti -4.11 -2.07 8.88; W 3.13 -3.18 -9.03; W 3.13 3.18 -9.04; Ti -1.93 4.26 8.98; Ti -1.94 -4.30 8.97; N 4.40 -0.03 9.20; Ti -6.09 0.06 8.84; W 1.53 -1.58 -10.65; W 1.54 1.58 -10.67; W -1.62 1.59 -10.69; W -1.62 -1.59 -10.70; W 6.32 0.01 -9.01; W -0.31 -0.15 11.07; W -0.39 3.20 11.10; W 3.03 -0.23 11.20; W -0.34 -3.46 11.07; W 4.72 -1.61 -10.51; W -3.58 -0.15 11.08; W 4.71 1.62 -10.58; W 1.57 4.76 -10.65; W 2.78 2.87 11.08; W 1.56 -4.76 -10.66; W 2.84 -3.14 11.12; W 5.74 -0.21 11.21"}, "run_times": ["relaxations with the learned potential PET-MAD, which propose the guest's sites, 3 runs (128 to 143 atoms): 74 to 222 s each on 16 vCPUs (AMD EPYC).", "r²SCAN relaxation, 14 runs (128 to 144 atoms): 126 to 1,266 s each on 8 vCPUs (AMD EPYC, AMD EPYC 9755, Intel Xeon).", "r²SCAN single point, with a search for lower electronic states, in the DFT code, 10 runs (128 to 144 atoms): 486 to 3,194 s each on 16 vCPUs (AMD EPYC, AMD EPYC 9755, Intel Xeon).", "PBEsol stresses of the perfect crystal, for its lattice, in the DFT code (1 atoms): 4 s on 16 vCPUs (AMD EPYC).", "PBEsol single point, with a search for lower electronic states, in the DFT code, 3 runs (128 to 144 atoms): 142 to 480 s each on 16 vCPUs (Intel Xeon).", "RPBE stresses of the perfect crystal, for its lattice, in the DFT code (1 atoms): 5 s on 16 vCPUs (AMD EPYC).", "RPBE single point, with a search for lower electronic states, in the DFT code, 2 runs (128 to 144 atoms): 275 to 558 s each on 16 vCPUs (AMD EPYC).", "RPBE single point, with a search for lower electronic states, in the DFT code, 6 runs (128 to 144 atoms): 15 to 46 s each on one H100.", "PBEsol single point, with a search for lower electronic states, in the DFT code, 5 runs (143 to 144 atoms): 30 to 63 s each on one H100.", "r²SCAN relaxation, 7 runs (142 to 143 atoms): 21 to 35 s each on one H100.", "r²SCAN relaxation, 9 runs (142 to 144 atoms): 392 to 1,635 s each on 16 vCPUs (AMD EPYC, Intel Xeon).", "r²SCAN single point, with a search for lower electronic states, in the DFT code, 4 runs (143 to 144 atoms): 77 to 121 s each on one H100."]}